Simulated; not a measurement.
{"formula": "BaSr2PdO5", "space_group": "Immm", "property": "band gap", "method": {"name": "HSE06, without phonons or spin–orbit coupling, but for the values that name the coupling", "program": "dft", "known_error": "We have no test on such crystals, and in our tests on nine compounds of Pd, Pt or Ir without moments, none an oxide, fluoride or chloride, HSE06 missed the measured gap by 0.3 eV on average, either way."}, "notes": ["HSE06's band edges were sought on its k-mesh, at points where the ground state's bands lie at or near their edges, and where its own levels pointed to a narrower gap. So a place that symmetry doesn't fix is usually taken from those bands, and is only rough.", "The change that spin–orbit coupling makes to the gap is from HSE06 made self-consistent with it.", "Coordinates of k are in the reciprocal axes of the conventional cell."], "caution": "The crystal's structure or ground state is in some doubt; see the notes after the results.", "values": {"band_gap_eV": 1.18, "gap_type": "indirect", "valence_top_at": "near k = (0.52, 0, 0.03)", "conduction_bottom_at": "Γ", "least_direct_gap_eV": 1.51, "least_direct_gap_at": "Γ", "band_gap_with_spin_orbit_eV": 1.2, "least_direct_gap_with_spin_orbit_eV": 1.53}, "structure": {"cell": {"a": 3.949, "b": 5.943, "c": 11.705}, "sites": [["Ba", "2a", 0, 0, 0], ["Sr", "4j", 0.5, 0, 0.2895], ["Pd", "2c", 0.5, 0.5, 0], ["O", "2d", 0.5, 0, 0.5], ["O", "8l", 0, 0.2356, 0.3726]], "relaxed_in": "r²SCAN", "starting_structure": "a calculated one, made by putting other elements into a structure from the Materials Project or the Crystallography Open Database and relaxing it with the learned potential PET-OMat"}, "ground_state": {"method": "r²SCAN", "program": "dft", "energy_above_hull_meV_per_atom": 28, "band_gap_eV": 0.0, "magnetic_order": "none"}, "notes_on_the_results": {"notes": ["The structure was relaxed as a metal's, since r²SCAN leaves it no gap.", "The remaining notes are on the crystal's structure and ground state.", "The ground state's bands, in r²SCAN, touch or overlap only slightly, and that functional can close a real gap."]}, "run_times": {"this_property": ["HSE06 single point with band energies (9 atoms, 135 k-points, bands at 9 k-points): 32 s on 16 vCPUs (AMD EPYC).", "r²SCAN+SOC single point with band energies (9 atoms, 192 k-points, with a search for the band edges over many further k-points): 17 s on 16 vCPUs (AMD EPYC).", "HSE06+SOC single point with band energies (9 atoms, 135 k-points, bands at 1 k-point): 2.7 min on 16 vCPUs (AMD EPYC).", "Together these used 56 vCPU-minutes."]}}